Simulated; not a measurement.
{"material": "Ba₀.₅Pb₀.₅TiO₃/SrTiO₃ on SrTiO₃(001)", "family": "junctions of perovskite oxides", "design": {"substrate": "SrTiO3", "face": "001", "first": "Ba0.5Pb0.5TiO3", "second": "SrTiO3"}, "junction": "Ba₀.₅Pb₀.₅TiO₃/SrTiO₃ on SrTiO₃(001)", "structure": "perovskite", "substrate": "SrTiO₃", "face": "(001)", "method": {"program": "dft", "version": "0.2.0 for most permittivities and relaxations of superlattices", "settings": "PAW at 520 eV. Each layer is relaxed in r²SCAN as a strained bulk crystal. Its band edges are those of a dielectric-dependent hybrid, which is PBE0 with its share of exact exchange set once to the inverse of the layer's electronic permittivity in r²SCAN. r²SCAN adds the shifts from a finer k-mesh and from spin–orbit coupling. The potentials at the atoms of an r²SCAN superlattice line up the two layers, whose middles are held while the interfaces relax, and the barriers are the mean of its two interfaces'."}, "check_against_measurements": {"summary": "The barrier for holes was compared with five measured junctions (Schafranek et al., 2011; Treske et al., 2015; Baniecki et al., 2017; Kim et al., 2019; Hoffmann et al., 2026), which are too few for a verdict. Two of the five are photoemission values that their authors think 0.3 and 0.4 eV too small, and two more junctions were left out since laboratories disagree. Its mean error was 0.58 eV in a value, more than the measured values' mean size of 0.34 eV, and 0.43 eV in a change between two junctions, which beats predicting no change (0.73 eV) only through one of the five. Two barriers calculated as 1.1 eV were measured as 0.16 and 0.30 eV, and one calculated as −0.54 eV as 0.15 eV. HSE06, which hadn't been chosen beforehand, did better on the same five, with 0.37 eV in a value and 0.16 eV in a change. The barrier for electrons did worse than predicting no change, with a mean error of 1.2 eV on six junctions, whose values were derived from valence offsets and gaps, or from tunnelling fits that their authors call underestimates (Kim et al., 2017 and 2019; Cho et al., 2021). Alloys and the gaps are unchecked.", "properties": {"barrier for holes": {"bar": "missed, with too few cases, an error in a change of 0.43 eV, against a bar of 0.35 and 0.73 for predicting no change, and an error in a value of 0.58 eV, against a bar of 0.17", "least_change_taken_as_resolved": "0.75 eV"}}, "failed": {"barrier for electrons": "an error in a change of 0.83 eV, against a bar of 0.13 and 0.27 for predicting no change"}}, "warnings": "An alloy is one small ordered cell, the interfaces are undoped, and the atoms don't vibrate. Whether a layer could be grown, or would relax its strain, separate or take another structure, is untested. Each bulk layer keeps a centre of inversion, so a ferroelectric is calculated unpolarised. The superlattice's free planes can polarise. In five junctions with a titanate, barring their moves in the plane changed the r²SCAN line-up by up to 0.05 eV. Relaxed in the DFT code's r²SCAN, eleven alloys' lattice constants lay from 0.1% below to 0.8% above the interpolated ones, so an alloy's strains can be out by that much. Two B cations in equal amounts are in rock-salt order, whose gap may be far from a random alloy's. The layers share an AO plane at one interface and a BO₂ plane at the other, and the barriers are the mean of the two. Those planes leave no charge even where the cations' valences differ, so any electron gas is left out.", "definitions": "The barrier for electrons is the second layer's conduction edge less the first's, and that for holes is the first's valence edge less the second's. Of the four methods, the last is the result, and the only one that the check against measurements speaks of. The substrate only sets the lattice in the plane. Strain is positive under tension, against a lattice that in an alloy is interpolated linearly between calculated ones.", "barriers_from_the_first_layer_into_the_second_eV": {"r²SCAN": {"electrons": 0.086, "holes": 0.464}, "HSE06": {"electrons": 0.09, "holes": 0.743}, "dielectric-dependent hybrid": {"electrons": 0.174, "holes": 0.782}, "that hybrid with spin–orbit coupling": {"electrons": 0.191, "holes": 0.791}}, "calculated_alignment": "straddling (type I)", "layers": [{"material": "Ba₀.₅Pb₀.₅TiO₃", "is_an_ordered_model_of_an_alloy": true, "strains_along_the_cell_vectors_in_the_plane_percent": [-1.46, -1.46], "principal_strains_in_the_plane_percent": [-1.46, -1.46], "strain_along_the_growth_percent": 1.21, "mean_bonds_A": {"Ti–O": 1.971}, "mean_B_O_B_angles_degrees": {"in the plane": 179.4, "across the plane": 180.0}, "electronic_permittivity_r2scan": 6.72, "share_of_exact_exchange": 0.149, "orbitals_of_the_edges_r2scan": {"valence": {"O 2p": 0.739, "Pb 6s": 0.26}, "conduction": {"Ti 3d": 0.998}}, "gap_eV": {"r²SCAN": 1.756, "HSE06": 2.552, "dielectric-dependent hybrid": 2.501, "that hybrid with spin–orbit coupling": 2.465}, "structure_before_relaxing_A": {"symbols": ["O", "O", "O", "O", "O", "O", "O", "O", "O", "O", "O", "O", "Ti", "Ti", "Ti", "Ti", "Ba", "Pb", "Ba", "Pb"], "cell": [[5.524, 0.0, 0.0], [0.0, 5.524, 0.0], [0.0, 0.0, 7.999412]], "positions": [[1.2429, 1.5191, -0.199962], [4.0049, 1.2429, 0.199962], [1.5191, 4.2811, -0.199962], [4.2811, 4.0049, 0.199962], [0.276232, 0.0, 1.999853], [2.485768, 2.762, 1.999853], [1.2429, 1.5191, 4.199668], [4.0049, 1.2429, 3.799744], [1.5191, 4.2811, 4.199668], [4.2811, 4.0049, 3.799744], [-0.276232, 0.0, 5.999559], [3.038232, 2.762, 5.999559], [0.0, 0.0, 0.0], [2.762, 2.762, 0.0], [0.0, 0.0, 3.999706], [2.762, 2.762, 3.999706], [2.762, 0.0, 1.999853], [0.0, 2.762, 1.999853], [2.762, 0.0, 5.999559], [0.0, 2.762, 5.999559]]}, "structure_after_relaxing_A": {"symbols": ["O", "O", "O", "O", "O", "O", "O", "O", "O", "O", "O", "O", "Ti", "Ti", "Ti", "Ti", "Ba", "Pb", "Ba", "Pb"], "cell": [[5.524, 0.0, 0.0], [0.0, 5.524, 0.0], [0.0, 0.0, 8.024767]], "positions": [[1.37416, 1.387846, 8.024655], [4.149729, 1.387726, 0.000211], [1.374271, 4.136274, 8.024557], [4.14984, 4.136154, 0.000113], [0.000248, -8.2e-05, 2.006192], [2.761633, 2.762015, 2.006192], [1.37416, 1.387846, 4.012496], [4.149729, 1.387726, 4.012173], [1.374271, 4.136274, 4.012594], [4.14984, 4.136154, 4.012271], [5.523752, 8.2e-05, 6.018575], [2.762367, 2.761985, 6.018575], [-0.0, 0.0, 0.0], [2.762, 2.762, 0.0], [-0.0, 0.0, 4.012384], [2.762, 2.762, 4.012384], [2.762056, -6e-06, 2.006192], [0.000102, 2.761954, 2.006192], [2.761944, 6e-06, 6.018575], [-0.000102, 2.762046, 6.018575]]}}, {"material": "SrTiO₃", "is_an_ordered_model_of_an_alloy": false, "strains_along_the_cell_vectors_in_the_plane_percent": [0.0, 0.0], "principal_strains_in_the_plane_percent": [0.0, 0.0], "strain_along_the_growth_percent": -0.07, "mean_bonds_A": {"Ti–O": 1.955}, "mean_B_O_B_angles_degrees": {"in the plane": 174.8, "across the plane": 172.7}, "electronic_permittivity_r2scan": 5.65, "share_of_exact_exchange": 0.177, "orbitals_of_the_edges_r2scan": {"valence": {"O 2p": 0.995, "Ti 3d": 0.005}, "conduction": {"Ti 3d": 1.0}}, "gap_eV": {"r²SCAN": 2.306, "HSE06": 3.384, "dielectric-dependent hybrid": 3.457, "that hybrid with spin–orbit coupling": 3.447}, "structure_before_relaxing_A": {"symbols": ["O", "O", "O", "O", "O", "O", "O", "O", "O", "O", "O", "O", "Ti", "Ti", "Ti", "Ti", "Sr", "Sr", "Sr", "Sr"], "cell": [[5.524, 0.0, 0.0], [0.0, 5.524, 0.0], [0.0, 0.0, 7.812]], "positions": [[1.2429, 1.5191, -0.195303], [4.0049, 1.2429, 0.195303], [1.5191, 4.2811, -0.195303], [4.2811, 4.0049, 0.195303], [0.276196, 0.0, 1.953], [2.485804, 2.762, 1.953], [1.2429, 1.5191, 4.101303], [4.0049, 1.2429, 3.710697], [1.5191, 4.2811, 4.101303], [4.2811, 4.0049, 3.710697], [-0.276196, 0.0, 5.859], [3.038196, 2.762, 5.859], [0.0, 0.0, 0.0], [2.762, 2.762, 0.0], [0.0, 0.0, 3.906], [2.762, 2.762, 3.906], [2.762, 0.0, 1.953], [0.0, 2.762, 1.953], [2.762, 0.0, 5.859], [0.0, 2.762, 5.859]]}, "structure_after_relaxing_A": {"symbols": ["O", "O", "O", "O", "O", "O", "O", "O", "O", "O", "O", "O", "Ti", "Ti", "Ti", "Ti", "Sr", "Sr", "Sr", "Sr"], "cell": [[5.524, 0.0, 0.0], [0.0, 5.524, 0.0], [0.0, 0.0, 7.806598]], "positions": [[1.380011, 1.382032, 7.718395], [4.142011, 1.379968, 0.088204], [1.381989, 4.144032, 7.718395], [4.143989, 4.141968, 0.088204], [0.123908, 0.000296, 1.95165], [2.638092, 2.762296, 1.95165], [1.380011, 1.382032, 3.991503], [4.142011, 1.379968, 3.815095], [1.381989, 4.144032, 3.991503], [4.143989, 4.141968, 3.815095], [5.400092, -0.000296, 5.854949], [2.885908, 2.761704, 5.854949], [0.0, -0.0, -0.0], [2.762, 2.762, -0.0], [0.0, -0.0, 3.903299], [2.762, 2.762, 3.903299], [2.764419, -0.000317, 1.95165], [-0.002419, 2.761683, 1.95165], [2.759581, 0.000317, 5.854949], [0.002419, 2.762317, 5.854949]]}}], "superlattice": {"thicknesses_A": {"Ba₀.₅Pb₀.₅TiO₃": 22.1, "SrTiO₃": 25.4}, "atoms_held": [1, 3, 6, 8, 11, 14, 17, 20, 23, 26, 29, 31, 34, 36, 39, 42, 45, 48, 51, 53, 56, 59, 63, 66, 70, 73, 76, 79, 82, 85, 89, 92, 95, 98, 102, 105, 108, 111, 115, 118], "structure_before_relaxing_A": {"symbols": ["O", "O", "O", "O", "O", "O", "O", "O", "O", "O", "O", "O", "O", "O", "O", "O", "O", "O", "O", "O", "O", "O", "O", "O", "O", "O", "O", "O", "O", "O", "O", "O", "O", "Ti", "Ti", "Ti", "Ti", "Ti", "Ti", "Ti", "Ti", "Ti", "Ti", "Ti", "Ba", "Ba", "Ba", "Pb", "Pb", "Pb", "Ba", "Ba", "Pb", "Pb", "Pb", "O", "O", "O", "O", "O", "O", "O", "O", "O", "O", "O", "O", "O", "O", "O", "O", "O", "O", "O", "O", "O", "O", "O", "O", "O", "O", "O", "O", "O", "O", "O", "O", "O", "O", "O", "O", "O", "O", "O", "Ti", "Ti", "Ti", "Ti", "Ti", "Ti", "Ti", "Ti", "Ti", "Ti", "Ti", "Ti", "Ti", "Sr", "Sr", "Sr", "Sr", "Sr", "Sr", "Sr", "Sr", "Sr", "Sr", "Sr", "Sr", "Sr"], "cell": [[5.524, 0.0, 0.0], [0.0, 5.524, 0.0], [0.0, 0.0, 47.439553]], "positions": [[1.37416, 1.387846, 47.439441], [1.37416, 1.387846, 8.024655], [1.37416, 1.387846, 16.049422], [4.149729, 1.387726, 8.024978], [4.149729, 1.387726, 16.049745], [1.374271, 4.136274, 47.439343], [1.374271, 4.136274, 8.024557], [1.374271, 4.136274, 16.049324], [4.14984, 4.136154, 8.02488], [4.14984, 4.136154, 16.049647], [0.000248, 5.523918, 2.006192], [0.000248, 5.523918, 10.030959], [0.000248, 5.523918, 18.055726], [2.761633, 2.762015, 2.006192], [2.761633, 2.762015, 10.030959], [2.761633, 2.762015, 18.055726], [1.37416, 1.387846, 4.012496], [1.37416, 1.387846, 12.037263], [1.37416, 1.387846, 20.06203], [4.149729, 1.387726, 4.012173], [4.149729, 1.387726, 12.03694], [4.149729, 1.387726, 20.061707], [1.374271, 4.136274, 4.012594], [1.374271, 4.136274, 12.037361], [1.374271, 4.136274, 20.062128], [4.14984, 4.136154, 4.012271], [4.14984, 4.136154, 12.037038], [4.14984, 4.136154, 20.061805], [5.523752, 8.2e-05, 6.018575], [5.523752, 8.2e-05, 14.043342], [2.762367, 2.761985, 6.018575], [2.762367, 2.761985, 14.043342], [2.762367, 2.761985, 22.068109], [0.0, 0.0, -0.0], [0.0, 0.0, 8.024767], [0.0, 0.0, 16.049534], [2.762, 2.762, 8.024767], [2.762, 2.762, 16.049534], [0.0, 0.0, 4.012384], [0.0, 0.0, 12.037151], [0.0, 0.0, 20.061918], [2.762, 2.762, 4.012384], [2.762, 2.762, 12.037151], [2.762, 2.762, 20.061918], [2.762056, 5.523994, 2.006192], [2.762056, 5.523994, 10.030959], [2.762056, 5.523994, 18.055726], [0.000102, 2.761954, 2.006192], [0.000102, 2.761954, 10.030959], [0.000102, 2.761954, 18.055726], [2.761944, 6e-06, 6.018575], [2.761944, 6e-06, 14.043342], [5.523898, 2.762046, 6.018575], [5.523898, 2.762046, 14.043342], [5.523898, 2.762046, 22.068109], [1.380011, 1.382032, 23.931555], [1.380011, 1.382032, 31.738153], [1.380011, 1.382032, 39.544751], [4.142011, 1.379968, 24.107962], [4.142011, 1.379968, 31.91456], [4.142011, 1.379968, 39.721158], [4.142011, 1.379968, 0.088204], [1.381989, 4.144032, 23.931555], [1.381989, 4.144032, 31.738153], [1.381989, 4.144032, 39.544751], [4.143989, 4.141968, 24.107962], [4.143989, 4.141968, 31.91456], [4.143989, 4.141968, 39.721158], [4.143989, 4.141968, 0.088204], [0.123908, 0.000296, 25.971408], [0.123908, 0.000296, 33.778006], [0.123908, 0.000296, 41.584604], [2.638092, 2.762296, 25.971408], [2.638092, 2.762296, 33.778006], [2.638092, 2.762296, 41.584604], [1.380011, 1.382032, 28.011261], [1.380011, 1.382032, 35.817859], [1.380011, 1.382032, 43.624457], [4.142011, 1.379968, 27.834853], [4.142011, 1.379968, 35.641451], [4.142011, 1.379968, 43.448049], [1.381989, 4.144032, 28.011261], [1.381989, 4.144032, 35.817859], [1.381989, 4.144032, 43.624457], [4.143989, 4.141968, 27.834853], [4.143989, 4.141968, 35.641451], [4.143989, 4.141968, 43.448049], [5.400092, 5.523704, 22.068109], [5.400092, 5.523704, 29.874707], [5.400092, 5.523704, 37.681305], [5.400092, 5.523704, 45.487903], [2.885908, 2.761704, 29.874707], [2.885908, 2.761704, 37.681305], [2.885908, 2.761704, 45.487903], [0.0, 0.0, 24.019758], [0.0, 0.0, 31.826356], [0.0, 0.0, 39.632954], [2.762, 2.762, 24.019758], [2.762, 2.762, 31.826356], [2.762, 2.762, 39.632954], [2.762, 2.762, -0.0], [0.0, 0.0, 27.923057], [0.0, 0.0, 35.729655], [0.0, 0.0, 43.536253], [2.762, 2.762, 27.923057], [2.762, 2.762, 35.729655], [2.762, 2.762, 43.536253], [2.764419, 5.523683, 25.971408], [2.764419, 5.523683, 33.778006], [2.764419, 5.523683, 41.584604], [5.521581, 2.761683, 25.971408], [5.521581, 2.761683, 33.778006], [5.521581, 2.761683, 41.584604], [2.759581, 0.000317, 22.068109], [2.759581, 0.000317, 29.874707], [2.759581, 0.000317, 37.681305], [2.759581, 0.000317, 45.487903], [0.002419, 2.762317, 29.874707], [0.002419, 2.762317, 37.681305], [0.002419, 2.762317, 45.487903]]}, "structure_after_relaxing_A": {"symbols": ["O", "O", "O", "O", "O", "O", "O", "O", "O", "O", "O", "O", "O", "O", "O", "O", "O", "O", "O", "O", "O", "O", "O", "O", "O", "O", "O", "O", "O", "O", "O", "O", "O", "Ti", "Ti", "Ti", "Ti", "Ti", "Ti", "Ti", "Ti", "Ti", "Ti", "Ti", "Ba", "Ba", "Ba", "Pb", "Pb", "Pb", "Ba", "Ba", "Pb", "Pb", "Pb", "O", "O", "O", "O", "O", "O", "O", "O", "O", "O", "O", "O", "O", "O", "O", "O", "O", "O", "O", "O", "O", "O", "O", "O", "O", "O", "O", "O", "O", "O", "O", "O", "O", "O", "O", "O", "O", "O", "O", "Ti", "Ti", "Ti", "Ti", "Ti", "Ti", "Ti", "Ti", "Ti", "Ti", "Ti", "Ti", "Ti", "Sr", "Sr", "Sr", "Sr", "Sr", "Sr", "Sr", "Sr", "Sr", "Sr", "Sr", "Sr", "Sr"], "cell": [[5.524, 0.0, 0.0], [0.0, 5.524, 0.0], [0.0, 0.0, 47.439553]], "positions": [[1.383948, 1.380345, 47.380073], [1.37416, 1.387846, 8.024655], [1.371744, 1.389218, 16.050359], [4.149729, 1.387726, 8.024978], [4.150095, 1.389273, 16.061471], [1.384628, 4.143441, 47.379979], [1.374271, 4.136274, 8.024557], [1.371899, 4.135114, 16.050301], [4.14984, 4.136154, 8.02488], [4.150241, 4.134764, 16.061475], [0.013937, 5.523756, 2.01307], [0.000248, 5.523918, 10.030959], [0.011702, 5.523904, 18.057394], [2.746475, 2.761905, 2.012982], [2.761633, 2.762015, 10.030959], [2.741905, 2.762057, 18.057266], [1.373961, 1.388202, 4.017726], [1.37416, 1.387846, 12.037263], [1.386493, 1.373725, 20.117759], [4.151464, 1.388955, 4.003661], [4.149729, 1.387726, 12.03694], [4.13891, 1.378929, 20.06721], [1.37389, 4.135404, 4.017803], [1.374271, 4.136274, 12.037361], [1.384912, 4.149016, 20.117509], [4.151429, 4.13475, 4.003682], [4.14984, 4.136154, 12.037038], [4.137383, 4.146913, 20.067542], [5.520666, -2e-06, 6.021305], [5.523752, 8.2e-05, 14.043342], [2.766318, 2.761889, 6.021258], [2.762367, 2.761985, 14.043342], [2.806964, 2.762296, 22.037397], [-0.003188, -0.000117, -0.006767], [0.0, 0.0, 8.024767], [-0.001259, 0.000122, 16.056494], [2.762, 2.762, 8.024767], [2.756886, 2.762061, 16.056723], [-0.001687, -0.0001, 4.008929], [0.0, 0.0, 12.037151], [-5.2e-05, 0.000124, 20.081111], [2.755426, 2.761878, 4.008888], [2.762, 2.762, 12.037151], [2.772623, 2.762069, 20.081361], [2.760624, 5.523801, 1.993116], [2.762056, 5.523994, 10.030959], [2.760196, 5.524106, 18.072492], [-0.009993, 2.76188, 2.03538], [0.000102, 2.761954, 10.030959], [-0.002993, 2.762377, 18.028226], [2.762272, -6.7e-05, 6.017418], [2.761944, 6e-06, 14.043342], [5.523768, 2.761896, 6.026709], [5.523898, 2.762046, 14.043342], [5.539068, 2.762497, 22.009253], [1.385536, 1.374099, 23.974118], [1.380011, 1.382032, 31.738153], [1.380261, 1.382093, 39.553767], [4.128198, 1.369709, 24.078182], [4.142011, 1.379968, 31.91456], [4.142263, 1.379457, 39.712408], [4.148995, 1.38379, -0.002991], [1.39065, 4.156166, 23.973904], [1.381989, 4.144032, 31.738153], [1.382972, 4.144226, 39.553781], [4.132944, 4.150698, 24.07829], [4.143989, 4.141968, 31.91456], [4.144913, 4.141451, 39.712434], [4.149696, 4.138608, -0.002801], [0.086917, 0.00024, 25.964221], [0.123908, 0.000296, 33.778006], [0.098603, -0.000441, 41.584312], [2.669802, 2.762413, 25.964164], [2.638092, 2.762296, 33.778006], [2.665677, 2.761527, 41.584295], [1.382275, 1.378623, 27.992383], [1.380011, 1.382032, 35.817859], [1.38411, 1.378641, 43.592369], [4.144584, 1.384024, 27.845478], [4.142011, 1.379968, 35.641451], [4.145148, 1.381196, 43.478221], [1.377356, 4.140743, 27.992413], [1.381989, 4.144032, 35.817859], [1.381391, 4.141465, 43.592334], [4.139583, 4.145267, 27.845585], [4.143989, 4.141968, 35.641451], [4.142569, 4.14417, 43.478134], [5.467823, 5.524414, 22.037198], [5.408578, 5.524093, 29.872748], [5.400092, 5.523704, 37.681305], [5.463569, 5.52341, 45.489354], [2.876017, 2.76205, 29.872694], [2.885908, 2.761704, 37.681305], [2.824329, 2.761495, 45.489269], [0.006556, 0.000703, 24.013572], [0.0, 0.0, 31.826356], [-0.00241, -0.000205, 39.631513], [2.76552, 2.762701, 24.014453], [2.762, 2.762, 31.826356], [2.765482, 2.761798, 39.631491], [2.764906, 2.761883, -0.006994], [-0.004801, 0.000132, 27.918899], [0.0, 0.0, 35.729655], [0.005934, -0.000731, 43.534122], [2.76368, 2.762147, 27.919035], [2.762, 2.762, 35.729655], [2.759439, 2.761279, 43.534046], [2.759819, 5.524366, 25.964673], [2.764419, 5.523683, 33.778006], [2.763971, 5.523522, 41.584573], [5.523073, 2.762327, 25.95343], [5.521581, 2.761683, 33.778006], [5.523776, 2.761517, 41.587073], [2.762157, 0.000522, 22.055273], [2.758705, 1e-06, 29.869728], [2.759581, 0.000317, 37.681305], [2.76588, -0.000559, 45.479553], [0.002534, 2.761988, 29.868412], [0.002419, 2.762317, 37.681305], [0.001935, 2.761467, 45.501388]]}}, "run_times": ["r²SCAN relaxation of a strained layer in the DFT code, 2 runs (20 atoms): 26 to 40 s each on 16 vCPUs (AMD EPYC).", "r²SCAN bands and permittivity of a strained layer in the DFT code (20 atoms): 89 s on 16 vCPUs (AMD EPYC).", "r²SCAN, HSE06, dielectric-dependent hybrid and spin–orbit levels of a strained layer in the DFT code, 2 runs (20 atoms): 81 to 130 s each on 16 vCPUs (AMD EPYC).", "r²SCAN relaxation of a strained layer in the DFT code, 2 runs (20 atoms): 23 to 38 s each on 16 vCPUs (AMD EPYC).", "r²SCAN bands and permittivity of a strained layer in the DFT code (20 atoms): 263 s on 16 vCPUs (AMD EPYC).", "r²SCAN relaxation of the superlattice (120 atoms): 181 s on 16 vCPUs (AMD EPYC)."]}